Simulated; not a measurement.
{"formula": "SrFe2O4", "space_group": "P2_1/c", "property": "magnetic ordering temperature, exchange couplings and magnons", "method": {"name": "r²SCAN linear response, with a classical Monte Carlo", "program": "The DFT code and UppASD 6.0.2"}, "notes": ["The spins are turned slightly, with all the electrons free to relax, and the energy is mapped on E = −Σ J e·e over pairs of unit vectors, so a positive J favours parallel spins.", "The magnons are from linear spin-wave theory without anisotropy.", "The response leaves out the U with which the crystal was relaxed.", "The Curie–Weiss temperature is much rougher than an ordering temperature, and can have the wrong sign where couplings compete.", "A coupling's neighbours are the number of such pairs that an atom of its first site has, on average.", "With the same couplings, quantum spins S would have mean-field and Curie–Weiss temperatures (S + 1)/S times as large as these classical ones.", "An element's sites are numbered as they come in the structure.", "The remaining notes are on the crystal's structure and ground state.", "In our tests on oxides, the gap in r²SCAN with a U missed measured ones by 0.5 eV on average, and was about as often too wide as too narrow.", "r²SCAN+U can choose the wrong magnetic order, or give one to a crystal that really has none."], "values": {"neel_temperature_K": 810, "mean_field_temperature_K": 1340, "curie_weiss_temperature_K": -1270, "model_keeps_the_order": true, "magnon_bandwidth_meV": 155, "fastest_magnon_speed_km_per_s": 42, "slowest_magnon_speed_km_per_s": 34, "mean_spins_with_what_they_induce_μB": {"Fe1": 4.64, "Fe2": 4.66, "Fe3": 4.65, "Fe4": 4.66}, "chief_couplings": [{"pair": "Fe2–Fe3", "distance_Å": 3.04, "neighbours": 1, "spins": "opposed", "J_meV": -72.8}, {"pair": "Fe2–Fe3", "distance_Å": 3.27, "neighbours": 1, "spins": "opposed", "J_meV": -110.3}, {"pair": "Fe1–Fe3", "distance_Å": 3.09, "neighbours": 1, "spins": "opposed", "J_meV": -78.1}, {"pair": "Fe2–Fe4", "distance_Å": 3.1, "neighbours": 1, "spins": "opposed", "J_meV": -61.3}, {"pair": "Fe3–Fe4", "distance_Å": 3.16, "neighbours": 1, "spins": "opposed", "J_meV": -75.7}, {"pair": "Fe1–Fe2", "distance_Å": 3.17, "neighbours": 1, "spins": "opposed", "J_meV": -83.5}, {"pair": "Fe1–Fe4", "distance_Å": 3.22, "neighbours": 1, "spins": "opposed", "J_meV": -89.3}, {"pair": "Fe1–Fe4", "distance_Å": 3.6, "neighbours": 1, "spins": "opposed", "J_meV": -99.6}]}, "structure": {"cell": {"a": 8.098, "b": 10.903, "c": 12.066, "beta": 130.72}, "sites": [["Sr", "4e", 0.2087, 0.1546, 0.2055], ["Sr", "4e", 0.228, 0.6075, 0.2341], ["Fe", "4e", 0.1631, 0.1129, 0.9068], ["Fe", "4e", 0.2529, 0.6143, 0.931], ["Fe", "4e", 0.3432, 0.1385, 0.5671], ["Fe", "4e", 0.3923, 0.6356, 0.5923], ["O", "4e", 0.0783, 0.5296, 0.7527], ["O", "4e", 0.0957, 0.2404, 0.4512], ["O", "4e", 0.1767, 0.7165, 0.4121], ["O", "4e", 0.2482, 0.5199, 0.0585], ["O", "4e", 0.304, 0.0248, 0.0809], ["O", "4e", 0.332, 0.1153, 0.8519], ["O", "4e", 0.4568, 0.1345, 0.4763], ["O", "4e", 0.4675, 0.7232, 0.7531]], "relaxed_in": "r²SCAN+U (U = 2.5 eV on Fe)", "starting_structure": "a measured one from the Crystallography Open Database"}, "ground_state": {"method": "r²SCAN+U", "program": "dft", "energy_above_hull_meV_per_atom": 2, "magnetic_order": "antiferromagnetic"}, "notes_on_the_results": {"notes": ["In this calculation it is an insulator.", "All of one atom's couplings add up to: Fe1 +361, Fe2 +340, Fe3 +351, Fe4 +336 meV. In such a sum each counts as positive where it favours this order. The model fades them out between 7 and 14 Å, and each sum is of the faded ones, though the chief couplings are given whole. In the model, parallel spins lie 337 meV per spin above this order, with the structure held.", "In the model this order is stable against every small turn, so no spiral, canting or other order lies lower.", "The response is on a k-mesh of 36 points, with a smearing of 0.05 eV.", "For Cr, Mn, Fe and Ni, r²SCAN's couplings are usually too strong (judging by Alaei et al., arXiv:2504.15764). Classical spins order too low, which partly hides that in the temperature."]}, "run_times": {"this_property": ["r²SCAN single point (56 atoms, 24 k-points, spin-polarised, light settings): 34 s on 16 vCPUs (AMD EPYC).", "r²SCAN single point with exchange couplings (56 atoms, 36 k-points, spin-polarised): 24 min on 16 vCPUs (Intel Xeon).", "UppASD, classical Heisenberg Monte Carlo temperature scan with the model's ground state and spin waves (16 spins and 1,820 couplings per cell, supercells of some thousands of spins): 1.7 min on 2 vCPUs (AMD EPYC).", "Together these used 6.7 vCPU-hours."]}}